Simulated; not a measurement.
{"material": "Sr₀.₅Pb₀.₅SnO₃/LaScO₃ on LaScO₃(001)", "family": "junctions of perovskite oxides", "design": {"substrate": "LaScO3", "face": "001", "first": "Sr0.5Pb0.5SnO3", "second": "LaScO3"}, "junction": "Sr₀.₅Pb₀.₅SnO₃/LaScO₃ on LaScO₃(001)", "structure": "perovskite", "substrate": "LaScO₃", "face": "(001)", "method": {"program": "dft", "version": "0.2.0 for most permittivities and relaxations of superlattices", "settings": "PAW at 520 eV. Each layer is relaxed in r²SCAN as a strained bulk crystal. Its band edges are those of a dielectric-dependent hybrid, which is PBE0 with its share of exact exchange set once to the inverse of the layer's electronic permittivity in r²SCAN. r²SCAN adds the shifts from a finer k-mesh and from spin–orbit coupling. The potentials at the atoms of an r²SCAN superlattice line up the two layers, whose middles are held while the interfaces relax, and the barriers are the mean of its two interfaces'."}, "check_against_measurements": {"summary": "The barrier for holes was compared with five measured junctions (Schafranek et al., 2011; Treske et al., 2015; Baniecki et al., 2017; Kim et al., 2019; Hoffmann et al., 2026), which are too few for a verdict. Two of the five are photoemission values that their authors think 0.3 and 0.4 eV too small, and two more junctions were left out since laboratories disagree. Its mean error was 0.58 eV in a value, more than the measured values' mean size of 0.34 eV, and 0.43 eV in a change between two junctions, which beats predicting no change (0.73 eV) only through one of the five. Two barriers calculated as 1.1 eV were measured as 0.16 and 0.30 eV, and one calculated as −0.54 eV as 0.15 eV. HSE06, which hadn't been chosen beforehand, did better on the same five, with 0.37 eV in a value and 0.16 eV in a change. The barrier for electrons did worse than predicting no change, with a mean error of 1.2 eV on six junctions, whose values were derived from valence offsets and gaps, or from tunnelling fits that their authors call underestimates (Kim et al., 2017 and 2019; Cho et al., 2021). Alloys and the gaps are unchecked.", "properties": {"barrier for holes": {"bar": "missed, with too few cases, an error in a change of 0.43 eV, against a bar of 0.35 and 0.73 for predicting no change, and an error in a value of 0.58 eV, against a bar of 0.17", "least_change_taken_as_resolved": "0.75 eV"}}, "failed": {"barrier for electrons": "an error in a change of 0.83 eV, against a bar of 0.13 and 0.27 for predicting no change"}}, "warnings": "An alloy is one small ordered cell, the interfaces are undoped, and the atoms don't vibrate. Whether a layer could be grown, or would relax its strain, separate or take another structure, is untested. Each bulk layer keeps a centre of inversion, so a ferroelectric is calculated unpolarised. The superlattice's free planes can polarise. In five junctions with a titanate, barring their moves in the plane changed the r²SCAN line-up by up to 0.05 eV. Relaxed in the DFT code's r²SCAN, eleven alloys' lattice constants lay from 0.1% below to 0.8% above the interpolated ones, so an alloy's strains can be out by that much. Two B cations in equal amounts are in rock-salt order, whose gap may be far from a random alloy's. The layers share an AO plane at one interface and a BO₂ plane at the other, and the barriers are the mean of the two. Those planes leave no charge even where the cations' valences differ, so any electron gas is left out.", "definitions": "The barrier for electrons is the second layer's conduction edge less the first's, and that for holes is the first's valence edge less the second's. Of the four methods, the last is the result, and the only one that the check against measurements speaks of. The substrate only sets the lattice in the plane. Strain is positive under tension, against a lattice that in an alloy is interpolated linearly between calculated ones.", "barriers_from_the_first_layer_into_the_second_eV": {"r²SCAN": {"electrons": 1.873, "holes": 0.325}, "HSE06": {"electrons": 2.398, "holes": 0.459}, "dielectric-dependent hybrid": {"electrons": 2.387, "holes": 0.469}, "that hybrid with spin–orbit coupling": {"electrons": 2.405, "holes": 0.461}}, "calculated_alignment": "straddling (type I)", "layers": [{"material": "Sr₀.₅Pb₀.₅SnO₃", "is_an_ordered_model_of_an_alloy": true, "strains_along_the_cell_vectors_in_the_plane_percent": [-0.14, -0.14], "principal_strains_in_the_plane_percent": [-0.14, -0.14], "strain_along_the_growth_percent": 0.1, "mean_bonds_A": {"Sn–O": 2.063}, "mean_B_O_B_angles_degrees": {"in the plane": 158.9, "across the plane": 159.0}, "electronic_permittivity_r2scan": 4.73, "share_of_exact_exchange": 0.211, "orbitals_of_the_edges_r2scan": {"valence": {"O 2s": 0.005, "O 2p": 0.747, "Sn 5p": 0.009, "Pb 6s": 0.235}, "conduction": {"O 2s": 0.147, "O 2p": 0.262, "Sn 5s": 0.53, "Sr 5s": 0.016, "Pb 6s": 0.041}}, "gap_eV": {"r²SCAN": 2.239, "HSE06": 2.919, "dielectric-dependent hybrid": 3.316, "that hybrid with spin–orbit coupling": 3.302}, "structure_before_relaxing_A": {"symbols": ["O", "O", "O", "O", "O", "O", "O", "O", "O", "O", "O", "O", "Sn", "Sn", "Sn", "Sn", "Sr", "Pb", "Sr", "Pb"], "cell": [[5.733, 0.0, 0.0], [0.0, 5.733, 0.0], [0.0, 0.0, 8.125796]], "positions": [[1.289925, 1.576575, -0.203145], [4.156425, 1.289925, 0.203145], [1.576575, 4.443075, -0.203145], [4.443075, 4.156425, 0.203145], [0.28665, 0.0, 2.031449], [2.57985, 2.8665, 2.031449], [1.289925, 1.576575, 4.266043], [4.156425, 1.289925, 3.859753], [1.576575, 4.443075, 4.266043], [4.443075, 4.156425, 3.859753], [-0.28665, 0.0, 6.094347], [3.15315, 2.8665, 6.094347], [0.0, 0.0, 0.0], [2.8665, 2.8665, 0.0], [0.0, 0.0, 4.062898], [2.8665, 2.8665, 4.062898], [2.8665, 0.0, 2.031449], [0.0, 2.8665, 2.031449], [2.8665, 0.0, 6.094347], [0.0, 2.8665, 6.094347]]}, "structure_after_relaxing_A": {"symbols": ["O", "O", "O", "O", "O", "O", "O", "O", "O", "O", "O", "O", "Sn", "Sn", "Sn", "Sn", "Sr", "Pb", "Sr", "Pb"], "cell": [[5.733, 0.0, 0.0], [0.0, 5.733, 0.0], [0.0, 0.0, 8.127226]], "positions": [[1.278147, 1.587406, 7.815618], [4.098989, 1.236751, 0.247648], [1.634011, 4.496249, 7.879578], [4.454853, 4.145594, 0.311608], [0.372816, 0.069252, 2.031806], [2.495406, 2.90714, 2.031806], [1.278147, 1.587406, 4.375221], [4.098989, 1.236751, 3.815965], [1.634011, 4.496249, 4.311261], [4.454853, 4.145594, 3.752005], [5.360184, -0.069252, 6.095419], [3.237594, 2.82586, 6.095419], [0.0, -0.0, -0.0], [2.8665, 2.8665, -0.0], [0.0, -0.0, 4.063613], [2.8665, 2.8665, 4.063613], [2.892919, -0.132846, 2.031806], [-0.036613, 2.767265, 2.031806], [2.840081, 0.132846, 6.095419], [0.036613, 2.965735, 6.095419]]}}, {"material": "LaScO₃", "is_an_ordered_model_of_an_alloy": false, "strains_along_the_cell_vectors_in_the_plane_percent": [0.0, 0.0], "principal_strains_in_the_plane_percent": [0.0, 0.0], "strain_along_the_growth_percent": -0.12, "mean_bonds_A": {"Sc–O": 2.104}, "mean_B_O_B_angles_degrees": {"in the plane": 149.3, "across the plane": 147.5}, "electronic_permittivity_r2scan": 4.64, "share_of_exact_exchange": 0.216, "orbitals_of_the_edges_r2scan": {"valence": {"O 2p": 0.96, "La 5p": 0.011, "La 5d": 0.019, "La 4f": 0.006}, "conduction": {"O 2p": 0.022, "Sc 3d": 0.63, "La 5d": 0.099, "La 4f": 0.249}}, "gap_eV": {"r²SCAN": 4.437, "HSE06": 5.776, "dielectric-dependent hybrid": 6.172, "that hybrid with spin–orbit coupling": 6.168}, "structure_before_relaxing_A": {"symbols": ["O", "O", "O", "O", "O", "O", "O", "O", "O", "O", "O", "O", "Sc", "Sc", "Sc", "Sc", "La", "La", "La", "La"], "cell": [[5.733, 0.0, 0.0], [0.0, 5.733, 0.0], [0.0, 0.0, 8.107]], "positions": [[1.289925, 1.576575, -0.202692], [4.156425, 1.289925, 0.202692], [1.576575, 4.443075, -0.202692], [4.443075, 4.156425, 0.202692], [0.286626, 0.0, 2.02675], [2.579874, 2.8665, 2.02675], [1.289925, 1.576575, 4.256192], [4.156425, 1.289925, 3.850808], [1.576575, 4.443075, 4.256192], [4.443075, 4.156425, 3.850808], [-0.286626, 0.0, 6.08025], [3.153126, 2.8665, 6.08025], [0.0, 0.0, 0.0], [2.8665, 2.8665, 0.0], [0.0, 0.0, 4.0535], [2.8665, 2.8665, 4.0535], [2.8665, 0.0, 2.02675], [0.0, 2.8665, 2.02675], [2.8665, 0.0, 6.08025], [0.0, 2.8665, 6.08025]]}, "structure_after_relaxing_A": {"symbols": ["O", "O", "O", "O", "O", "O", "O", "O", "O", "O", "O", "O", "Sc", "Sc", "Sc", "Sc", "La", "La", "La", "La"], "cell": [[5.733, 0.0, 0.0], [0.0, 5.733, 0.0], [0.0, 0.0, 8.097501]], "positions": [[1.182107, 1.69116, 7.6738], [4.048607, 1.17534, 0.423701], [1.684393, 4.55766, 7.6738], [4.550893, 4.04184, 0.423701], [0.56364, 0.175148, 2.024375], [2.30286, 3.041648, 2.024375], [1.182107, 1.69116, 4.472452], [4.048607, 1.17534, 3.625049], [1.684393, 4.55766, 4.472452], [4.550893, 4.04184, 3.625049], [5.16936, -0.175148, 6.073126], [3.43014, 2.691352, 6.073126], [0.0, 0.0, -0.0], [2.8665, 2.8665, -0.0], [0.0, 0.0, 4.048751], [2.8665, 2.8665, 4.048751], [2.921745, -0.229547, 2.024375], [-0.055245, 2.636953, 2.024375], [2.811255, 0.229547, 6.073126], [0.055245, 3.096047, 6.073126]]}}], "superlattice": {"thicknesses_A": {"LaScO₃": 22.3, "Sr₀.₅Pb₀.₅SnO₃": 26.4}, "atoms_held": [1, 3, 6, 8, 11, 14, 17, 20, 23, 26, 29, 31, 34, 36, 39, 42, 45, 48, 51, 53, 56, 59, 63, 66, 70, 73, 76, 79, 82, 85, 89, 92, 95, 98, 102, 105, 108, 111, 115, 118], "structure_before_relaxing_A": {"symbols": ["O", "O", "O", "O", "O", "O", "O", "O", "O", "O", "O", "O", "O", "O", "O", "O", "O", "O", "O", "O", "O", "O", "O", "O", "O", "O", "O", "O", "O", "O", "O", "O", "O", "Sc", "Sc", "Sc", "Sc", "Sc", "Sc", "Sc", "Sc", "Sc", "Sc", "Sc", "La", "La", "La", "La", "La", "La", "La", "La", "La", "La", "La", "O", "O", "O", "O", "O", "O", "O", "O", "O", "O", "O", "O", "O", "O", "O", "O", "O", "O", "O", "O", "O", "O", "O", "O", "O", "O", "O", "O", "O", "O", "O", "O", "O", "O", "O", "O", "O", "O", "O", "Sn", "Sn", "Sn", "Sn", "Sn", "Sn", "Sn", "Sn", "Sn", "Sn", "Sn", "Sn", "Sn", "Sr", "Sr", "Sr", "Pb", "Pb", "Pb", "Sr", "Sr", "Sr", "Sr", "Pb", "Pb", "Pb"], "cell": [[5.733, 0.0, 0.0], [0.0, 5.733, 0.0], [0.0, 0.0, 48.681612]], "positions": [[1.182107, 1.69116, 48.257911], [1.182107, 1.69116, 7.6738], [1.182107, 1.69116, 15.771301], [4.048607, 1.17534, 8.521202], [4.048607, 1.17534, 16.618703], [1.684393, 4.55766, 48.257911], [1.684393, 4.55766, 7.6738], [1.684393, 4.55766, 15.771301], [4.550893, 4.04184, 8.521202], [4.550893, 4.04184, 16.618703], [0.56364, 0.175148, 2.024375], [0.56364, 0.175148, 10.121876], [0.56364, 0.175148, 18.219377], [2.30286, 3.041648, 2.024375], [2.30286, 3.041648, 10.121876], [2.30286, 3.041648, 18.219377], [1.182107, 1.69116, 4.472452], [1.182107, 1.69116, 12.569953], [1.182107, 1.69116, 20.667454], [4.048607, 1.17534, 3.625049], [4.048607, 1.17534, 11.72255], [4.048607, 1.17534, 19.820051], [1.684393, 4.55766, 4.472452], [1.684393, 4.55766, 12.569953], [1.684393, 4.55766, 20.667454], [4.550893, 4.04184, 3.625049], [4.550893, 4.04184, 11.72255], [4.550893, 4.04184, 19.820051], [5.16936, 5.557852, 6.073126], [5.16936, 5.557852, 14.170627], [3.43014, 2.691352, 6.073126], [3.43014, 2.691352, 14.170627], [3.43014, 2.691352, 22.268128], [-0.0, -0.0, -0.0], [-0.0, -0.0, 8.097501], [-0.0, -0.0, 16.195002], [2.8665, 2.8665, 8.097501], [2.8665, 2.8665, 16.195002], [-0.0, -0.0, 4.048751], [-0.0, -0.0, 12.146252], [-0.0, -0.0, 20.243753], [2.8665, 2.8665, 4.048751], [2.8665, 2.8665, 12.146252], [2.8665, 2.8665, 20.243753], [2.921745, 5.503453, 2.024375], [2.921745, 5.503453, 10.121876], [2.921745, 5.503453, 18.219377], [5.677755, 2.636953, 2.024375], [5.677755, 2.636953, 10.121876], [5.677755, 2.636953, 18.219377], [2.811255, 0.229547, 6.073126], [2.811255, 0.229547, 14.170627], [0.055245, 3.096047, 6.073126], [0.055245, 3.096047, 14.170627], [0.055245, 3.096047, 22.268128], [1.278147, 1.587406, 23.988326], [1.278147, 1.587406, 32.115552], [1.278147, 1.587406, 40.242778], [4.098989, 1.236751, 24.547582], [4.098989, 1.236751, 32.674808], [4.098989, 1.236751, 40.802034], [4.098989, 1.236751, 0.247648], [1.634011, 4.496249, 24.052286], [1.634011, 4.496249, 32.179512], [1.634011, 4.496249, 40.306738], [4.454853, 4.145594, 24.611542], [4.454853, 4.145594, 32.738768], [4.454853, 4.145594, 40.865994], [4.454853, 4.145594, 0.311608], [0.372816, 0.069252, 26.33174], [0.372816, 0.069252, 34.458966], [0.372816, 0.069252, 42.586192], [2.495406, 2.90714, 26.33174], [2.495406, 2.90714, 34.458966], [2.495406, 2.90714, 42.586192], [1.278147, 1.587406, 28.675155], [1.278147, 1.587406, 36.802381], [1.278147, 1.587406, 44.929607], [4.098989, 1.236751, 28.115899], [4.098989, 1.236751, 36.243125], [4.098989, 1.236751, 44.370351], [1.634011, 4.496249, 28.611195], [1.634011, 4.496249, 36.738421], [1.634011, 4.496249, 44.865647], [4.454853, 4.145594, 28.051939], [4.454853, 4.145594, 36.179165], [4.454853, 4.145594, 44.306391], [5.360184, 5.663748, 22.268127], [5.360184, 5.663748, 30.395353], [5.360184, 5.663748, 38.522579], [5.360184, 5.663748, 46.649805], [3.237594, 2.82586, 30.395353], [3.237594, 2.82586, 38.522579], [3.237594, 2.82586, 46.649805], [-0.0, -0.0, 24.299934], [-0.0, -0.0, 32.42716], [-0.0, -0.0, 40.554386], [2.8665, 2.8665, 24.299934], [2.8665, 2.8665, 32.42716], [2.8665, 2.8665, 40.554386], [2.8665, 2.8665, 0.0], [-0.0, -0.0, 28.363547], [-0.0, -0.0, 36.490773], [-0.0, -0.0, 44.617999], [2.8665, 2.8665, 28.363547], [2.8665, 2.8665, 36.490773], [2.8665, 2.8665, 44.617999], [2.892919, 5.600154, 26.33174], [2.892919, 5.600154, 34.458966], [2.892919, 5.600154, 42.586192], [5.696387, 2.767265, 26.33174], [5.696387, 2.767265, 34.458966], [5.696387, 2.767265, 42.586192], [2.840081, 0.132846, 22.268127], [2.840081, 0.132846, 30.395353], [2.840081, 0.132846, 38.522579], [2.840081, 0.132846, 46.649805], [0.036613, 2.965735, 30.395353], [0.036613, 2.965735, 38.522579], [0.036613, 2.965735, 46.649805]]}, "structure_after_relaxing_A": {"symbols": ["O", "O", "O", "O", "O", "O", "O", "O", "O", "O", "O", "O", "O", "O", "O", "O", "O", "O", "O", "O", "O", "O", "O", "O", "O", "O", "O", "O", "O", "O", "O", "O", "O", "Sc", "Sc", "Sc", "Sc", "Sc", "Sc", "Sc", "Sc", "Sc", "Sc", "Sc", "La", "La", "La", "La", "La", "La", "La", "La", "La", "La", "La", "O", "O", "O", "O", "O", "O", "O", "O", "O", "O", "O", "O", "O", "O", "O", "O", "O", "O", "O", "O", "O", "O", "O", "O", "O", "O", "O", "O", "O", "O", "O", "O", "O", "O", "O", "O", "O", "O", "O", "Sn", "Sn", "Sn", "Sn", "Sn", "Sn", "Sn", "Sn", "Sn", "Sn", "Sn", "Sn", "Sn", "Sr", "Sr", "Sr", "Pb", "Pb", "Pb", "Sr", "Sr", "Sr", "Sr", "Pb", "Pb", "Pb"], "cell": [[5.733, 0.0, 0.0], [0.0, 5.733, 0.0], [0.0, 0.0, 48.681612]], "positions": [[1.220294, 1.696513, 48.452016], [1.182107, 1.69116, 7.6738], [1.178674, 1.693998, 15.767699], [4.048607, 1.17534, 8.521202], [4.040957, 1.172365, 16.618745], [1.749453, 4.587326, 48.475507], [1.684393, 4.55766, 7.6738], [1.682864, 4.560447, 15.771188], [4.550893, 4.04184, 8.521202], [4.549965, 4.044972, 16.628597], [0.512598, 0.166452, 2.035166], [0.56364, 0.175148, 10.121876], [0.550771, 0.181025, 18.217305], [2.351771, 2.996741, 2.032998], [2.30286, 3.041648, 10.121876], [2.315679, 3.032328, 18.211867], [1.177383, 1.701294, 4.457763], [1.182107, 1.69116, 12.569953], [1.123634, 1.731372, 20.60201], [4.045043, 1.174207, 3.64287], [4.048607, 1.17534, 11.72255], [4.040878, 1.185677, 19.835622], [1.700866, 4.569526, 4.447869], [1.684393, 4.55766, 12.569953], [1.617273, 4.505812, 20.591334], [4.566455, 4.027858, 3.650766], [4.550893, 4.04184, 11.72255], [4.533535, 4.04472, 19.884302], [5.171672, 5.556126, 6.07692], [5.16936, 5.557852, 14.170627], [3.42889, 2.690664, 6.077284], [3.43014, 2.691352, 14.170627], [3.35666, 2.781936, 22.307932], [0.038038, -0.045001, -0.030915], [0.0, 0.0, 8.097501], [-0.004989, 0.004963, 16.196619], [2.8665, 2.8665, 8.097501], [2.867039, 2.867634, 16.196438], [-0.009755, -0.003855, 4.05235], [0.0, 0.0, 12.146252], [0.010671, 0.008482, 20.236776], [2.882058, 2.872589, 4.067037], [2.8665, 2.8665, 12.146252], [2.832471, 2.860484, 20.23395], [2.886246, 5.543621, 2.024603], [2.921745, 5.503453, 10.121876], [2.913716, 5.509345, 18.232383], [5.681206, 2.625127, 2.035954], [5.677755, 2.636953, 10.121876], [5.676714, 2.649171, 18.239827], [2.812572, 0.229202, 6.076079], [2.811255, 0.229547, 14.170627], [0.055549, 3.094856, 6.074621], [0.055245, 3.096047, 14.170627], [0.04514, 3.099596, 22.179546], [1.225444, 1.636618, 23.907813], [1.278147, 1.587406, 32.115552], [1.279962, 1.586013, 40.238428], [4.077164, 1.21839, 24.617998], [4.098989, 1.236751, 32.674808], [4.106625, 1.247315, 40.802027], [4.092137, 1.275359, 0.421697], [1.592382, 4.454783, 23.950596], [1.634011, 4.496249, 32.179512], [1.630449, 4.497351, 40.293587], [4.489059, 4.105901, 24.622803], [4.454853, 4.145594, 32.738768], [4.448801, 4.15348, 40.858508], [4.470445, 4.111673, 0.457544], [0.405466, 0.029355, 26.32162], [0.372816, 0.069252, 34.458966], [0.379171, 0.085527, 42.58359], [2.482694, 2.931825, 26.323303], [2.495406, 2.90714, 34.458966], [2.487509, 2.918189, 42.576739], [1.294473, 1.571084, 28.682144], [1.278147, 1.587406, 36.802381], [1.301025, 1.584587, 44.913686], [4.10824, 1.239293, 28.105285], [4.098989, 1.236751, 36.243125], [4.129586, 1.280646, 44.314226], [1.629, 4.485064, 28.621945], [1.634011, 4.496249, 36.738421], [1.647039, 4.50727, 44.863347], [4.44831, 4.153208, 28.043801], [4.454853, 4.145594, 36.179165], [4.430023, 4.175144, 44.296364], [5.30537, 5.586753, 22.314242], [5.360274, 5.660777, 30.392147], [5.360184, 5.663748, 38.522579], [5.372449, 5.864648, 46.623541], [3.241003, 2.825002, 30.392583], [3.237594, 2.82586, 38.522579], [3.243623, 2.773202, 46.652416], [-0.014871, 0.019994, 24.303155], [0.0, 0.0, 32.42716], [0.000637, -0.001702, 40.553628], [2.87424, 2.857024, 24.294188], [2.8665, 2.8665, 32.42716], [2.863177, 2.87109, 40.553231], [2.859168, 2.885243, -0.00284], [0.007188, 0.001481, 28.36066], [0.0, 0.0, 36.490773], [-0.001805, -0.017366, 44.61438], [2.864585, 2.861188, 28.361072], [2.8665, 2.8665, 36.490773], [2.872661, 2.879143, 44.605255], [2.902685, 5.579772, 26.354719], [2.892919, 5.600154, 34.458966], [2.892332, 5.608043, 42.578216], [5.680694, 2.79627, 26.33583], [5.696387, 2.767265, 34.458966], [5.682515, 2.743425, 42.581645], [2.821073, 0.17697, 22.211627], [2.842275, 0.130025, 30.400983], [2.840081, 0.132846, 38.522579], [2.849399, 0.131657, 46.620535], [0.040251, 2.96623, 30.402351], [0.036613, 2.965735, 38.522579], [0.047915, 2.75372, 46.634989]]}}, "run_times": ["r²SCAN relaxation of a strained layer in the DFT code, 4 runs (20 atoms): 31 to 61 s each on 16 vCPUs (AMD EPYC, Intel Xeon).", "r²SCAN bands and permittivity of a strained layer in the DFT code, 2 runs (20 atoms): 61 to 120 s each on 16 vCPUs (AMD EPYC, Intel Xeon).", "r²SCAN, HSE06, dielectric-dependent hybrid and spin–orbit levels of a strained layer in the DFT code, 2 runs (20 atoms): 120 to 133 s each on 16 vCPUs (AMD EPYC).", "r²SCAN relaxation of the superlattice (120 atoms): 197 s on 16 vCPUs (AMD EPYC)."]}